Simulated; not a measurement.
{"formula": "Mg5Te4Se", "space_group": "P3m1", "property": "Seebeck coefficient against doping and temperature", "of": {"carriers": "electrons"}, "method": {"name": "Boltzmann equation at a constant relaxation time, on HSE06's bands with spin–orbit coupling, as our own script fitted them to its levels and r²SCAN's", "program": "The DFT code and BoltzTraP2 26.3.1", "known_error": "In our only tests with gaps over 1 eV in r²SCAN, on three oxides and TiCoSb, whose gaps reach 2.2 eV, it fell short of all 14 measured coefficients, typically by a third. Our checks add no k-points between the lines that a note describes, so a value can occasionally be off by several times what they show, above all where many bands cross near an edge, as in a supercell."}, "notes": ["Each mass is that of one parabolic band with as many electrons and the same conductivity or Seebeck coefficient.", "While one sign of carrier conducts, the coefficient depends on how the relaxation time changes with energy, and not on its length. The second set of values has scattering in proportion to the density of states, which in doped crystals missed measurements by more, nearly always falling short, and sometimes had the wrong sign.", "The highest power factor is sought among the dopings of 10¹⁷ to 10²¹ per cm³ that give the coefficient the carriers' own sign, and leave the Fermi level within 0.5 eV of the gap.", "Doping only moves the Fermi level in the static crystal's bands, which is crude at 10²¹ per cm³. Phonon drag and polarons are left out, and whether the crystal can be so doped or so heated isn't calculated.", "The remaining notes are on the crystal's structure and ground state.", "The gap in r²SCAN+rVV10 is typically 20 to 30% too narrow, by our tests.", "With spin–orbit coupling a gap in r²SCAN+rVV10 is usually too narrow, so it needn't be nearer the real one than the gap without."], "caution": "Some of these results are doubtful; see the notes after them.", "structure": {"cell": {"a": 4.49, "c": 36.491}, "sites": [["Mg", "1a", 0, 0, 0], ["Mg", "1a", 0, 0, 0.1911], ["Mg", "1a", 0, 0, 0.3821], ["Mg", "1a", 0, 0, 0.5881], ["Mg", "1a", 0, 0, 0.794], ["Mg", "1b", "1/3", "2/3", 0.0878], ["Mg", "1b", "1/3", "2/3", 0.2788], ["Mg", "1b", "1/3", "2/3", 0.4851], ["Mg", "1b", "1/3", "2/3", 0.691], ["Mg", "1b", "1/3", "2/3", 0.897], ["Te", "1a", 0, 0, 0.1145], ["Te", "1a", 0, 0, 0.3056], ["Te", "1a", 0, 0, 0.5115], ["Te", "1a", 0, 0, 0.7175], ["Te", "1a", 0, 0, 0.9234], ["Te", "1b", "1/3", "2/3", 0.4085], ["Te", "1b", "1/3", "2/3", 0.6145], ["Te", "1b", "1/3", "2/3", 0.8205], ["Se", "1b", "1/3", "2/3", 0.0175], ["Se", "1b", "1/3", "2/3", 0.2086]], "relaxed_in": "r²SCAN+rVV10", "starting_structure": "a calculated one from the Alexandria database"}, "values": {"net_doping_per_cm3": [1e+18, 1e+19, 1e+20, 1e+21], "seebeck_coefficient_microvolt_per_K": {"300 K": [-336, -144, -20, null], "600 K": [-400, -203, -43, null], "900 K": [-437, -239, -67, null]}, "seebeck_coefficient_with_scattering_by_density_of_states_microvolt_per_K": {"300 K": [-321, -137, -15, null], "600 K": [-390, -195, -29, null], "900 K": [-425, -227, -42, null]}, "seebeck_coefficient_by_axis_microvolt_per_K": {"a": {"300 K": [-339, -146, -21, null], "600 K": [-402, -205, -42, null], "900 K": [-438, -240, -67, null]}, "c": {"300 K": [-251, -55, null, null], "600 K": [-306, -106, null, null], "900 K": [-344, -145, null, null]}}, "conductivity_over_relaxation_time_1e18_per_ohm_m_s": {"300 K": [0.077, 0.75, 6.1, null], "600 K": [0.073, 0.71, 6.0, null], "900 K": [0.069, 0.68, 5.9, null]}, "conductivity_over_relaxation_time_by_axis_1e18_per_ohm_m_s": {"a": {"300 K": [0.11, 1.1, 9.1, null], "600 K": [0.11, 1.1, 9.0, null], "900 K": [0.1, 1.0, 8.8, null]}, "c": {"300 K": [0.0094, 0.052, null, null], "600 K": [0.0045, 0.032, null, null], "900 K": [0.0028, 0.022, null, null]}}, "fermi_level_above_the_conduction_band_bottom_eV": {"300 K": [-0.04, 0.04, 0.33, null], "600 K": [-0.13, 0.01, 0.32, null], "900 K": [-0.23, -0.04, 0.32, null]}, "conductivity_mass_in_electron_masses": {"300 K": [0.36, 0.38, 0.46, null], "600 K": [0.39, 0.39, 0.47, null], "900 K": [0.41, 0.41, 0.48, null]}, "seebeck_mass_in_electron_masses": {"300 K": [0.29, 0.27, 0.15, null], "600 K": [0.24, 0.23, 0.15, null], "900 K": [0.21, 0.21, 0.16, null]}, "highest_power_factor_over_relaxation_time_1e10_W_per_m_K2_s": {"300 K": 1.6, "600 K": 3.0, "900 K": 4.4}, "doping_at_that_power_factor_per_cm3": {"300 K": 8e+18, "600 K": 2e+19, "900 K": 2e+19}, "seebeck_coefficient_at_that_power_factor_microvolt_per_K": {"300 K": -165, "600 K": -168, "900 K": -172}, "gap_of_these_bands_eV": 2.43}, "ground_state": {"method": "r²SCAN+rVV10", "program": "dft", "energy_above_hull_meV_per_atom": 19, "magnetic_order": "none"}, "notes_on_the_results": {"notes": ["The bands are r²SCAN's, corrected by a fit to HSE06's own levels at 34 k-points. Near the edges the fit misses a point that is left out of it by about 1 meV, on average.", "The bands have a gap of 2.43 eV, against a gap of 2.23 eV in r²SCAN with spin–orbit coupling.", "The sums count the calculated bands' states within 1.2 eV of the band edges, with BoltzTraP2's limit on the Fermi function's argument (fd._FD_XMAX) set to 60. For the second set, our script finds the mean squared velocity at each energy in bins of 0.005 meV, on up to eight randomly shifted k-meshes.", "BoltzTraP2 interpolated the bands from 217 k-points that symmetry leaves distinct, and misses further points near the edges by about 1 meV. The crystal's lattice planes lie up to 36.5 Å apart, so each k-point near a band edge was put on a line of 16 across the zone, at right angles to those planes. As a check, the sums were repeated with lines of half as many, and with a Fourier series that is smoother from one line to the next, each time with other random shifts. That changes the given tables of Seebeck coefficients and conductivities by 2% or less, with a coefficient's size taken as at least 86 μV/K and at most 500. The values along an axis are null wherever it conducts under 2% as well as the best, since the fit's errors of a few meV can exceed the bands' own dispersion along it.", "A Seebeck coefficient is also null where the Fermi level would lie over 0.5 eV beyond the gap, which wasn't calculated.", "The values without an axis are for grains of all orientations side by side. It can conduct under 5% as well along c as it does at best, so the coefficient there is of little use."]}, "run_times": {"this_property": ["r²SCAN single point, 2 runs (20 atoms): 13 s (25 k-points) and 37 s (81 k-points) on 4 vCPUs (AMD EPYC).", "r²SCAN single point with band energies (20 atoms, 25 k-points, bands at 26 k-points): 18 s on 16 vCPUs (AMD EPYC).", "r²SCAN single point with band energies (20 atoms, 25 k-points, bands at 6 k-points): 23 s on 4 vCPUs (AMD EPYC).", "r²SCAN+SOC single point with band energies, 4 runs (20 atoms, 25 k-points): from 17 s (bands at 4 k-points) to 87 s (bands at 34 k-points) on 16 vCPUs, summing to 2.9 min.", "Gaussian-process model of a hybrid's correction to the bands, 3 runs: 2 s each on 4 vCPUs (AMD EPYC), summing to 6 s.", "HSE06+SOC single point with band energies, 5 runs (20 atoms, 16 k-points, bands at 6 k-points, light settings): 19 to 32 min each on 16 vCPUs (Intel Xeon), summing to 2.1 h.", "r²SCAN+SOC single point with band energies, 3 runs (20 atoms, 25 k-points, bands at 61 k-points): 84 s to 7.5 min each on 16 vCPUs (Intel Xeon), summing to 14 min.", "BoltzTraP2, band interpolation and Boltzmann transport, 3 runs (20 atoms, 44 bands): from 41 s (113 irreducible k-points) to 3.7 min (217 irreducible k-points) on 4 vCPUs (AMD EPYC), summing to 7.8 min.", "Together these used 39 vCPU-hours."]}}